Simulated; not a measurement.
{"formula": "ZnBe3Se4", "space_group": "P-43m", "property": "surface energy and band edges", "of": {"face": "(1 1 0)", "terminations": ["Se, with 2 Be at 0.09 Å beneath it as cut", "ZnBeSe2, with Se at 1.78 Å beneath it as cut"]}, "method": {"name": "r²SCAN on a slab, with HSE06 for the band edges that are marked so", "program": "dft", "known_error": "In our tests on ten faces, ionisation energies were on average 0.4 eV off in HSE06 and 0.8 in r²SCAN, and up to 1.1 and 1.7 too low (MgO), and seven faces' affinities 0.3 and 0.4 eV off on average, and up to 0.9 and 1.2; the surface energy is untested."}, "notes": ["The band edges are the crystal's own, and leave out the face's states in the gap, which either side may hold.", "The cut breaks 7.6 Be–Se (2.26 Å) and 2.5 Zn–Se (2.40 Å) bonds per nm², for the two new faces together.", "The slab's two sides differ, so its energy and stress are their means, and any pair of numbers is in the order of the terminations.", "The slab is bare and stoichiometric. A learned potential (PET-OMat) chose its cut and starting positions, from which r²SCAN relaxed it, with its middle held. A reconstruction may have been missed.", "The remaining notes are on the crystal's structure and ground state.", "The gap in r²SCAN is typically 20 to 30% too narrow, by our tests."], "structure": {"cell": {"a": 5.293}, "sites": [["Zn", "1a", 0, 0, 0], ["Be", "3c", 0, 0.5, 0.5], ["Se", "4e", 0.2618, 0.2618, 0.2618]], "relaxed_in": "r²SCAN", "starting_structure": "a calculated one, made by putting other elements into a structure from the Materials Project or the Crystallography Open Database and relaxing it with the learned potential PET-OMat", "slab": {"atoms": 40, "thickness_A": 18.7, "surface_cell": {"a": 5.29, "b": 7.49, "gamma": 90.0}}}, "values": {"mean_surface_energy_J_per_m2": 0.49, "ionisation_energy_eV": [6.15, 6.01], "electron_affinity_eV": [2.99, 2.84], "ionisation_energy_hse06_eV": [6.46, 6.29], "electron_affinity_hse06_eV": [2.9, 2.73], "empty_surface_states_below_conduction_bottom_eV": 0.37, "mean_tensile_surface_stress_averaged_over_directions_N_per_m": 0.5, "outer_atoms_move_out_from_slab_middle_A": [{"Se": 0.15}, {"Be": -0.48, "Zn": -0.38, "Se": 0.09}]}, "ground_state": {"method": "r²SCAN", "program": "dft", "energy_above_hull_meV_per_atom": 25, "magnetic_order": "none"}, "run_times": {"this_property": ["The learned potential PET-OMat, first guess at the structure, which DFT may not use (8 atoms): 9 s on 4 vCPUs (AMD EPYC).", "The learned potential PET-OMat, screening and relaxations of candidate slabs, 4 runs (at most 128 atoms): from 50 s (1 face) to 2.8 min (9 faces) on 16 vCPUs, summing to 7.4 min.", "r²SCAN single point, 11 runs: from 19 s (40 atoms, 12 k-points, cell with vacuum) to 7.8 min (112 atoms, 32 k-points, cell with vacuum) on 16 vCPUs (AMD EPYC), summing to 27 min.", "r²SCAN single point, 9 runs: from 9 s (8 atoms, 80 k-points) to 45 s (32 atoms, 16 k-points, cell with vacuum) on 4 vCPUs (AMD EPYC), summing to 3.7 min.", "r²SCAN relaxation in a fixed cell, 6 runs (cell with vacuum): from 14 s (32 atoms, 16 k-points, 2 steps) to 81 s (80 atoms, 4 k-points, 6 steps) on 16 vCPUs (AMD EPYC), summing to 3.9 min.", "r²SCAN single point with band energies, 3 runs (cell with vacuum): from 28 s (32 atoms, 16 k-points, bands at 20 k-points) to 3.5 min (80 atoms, 8 k-points, bands at 22 k-points) on 16 vCPUs (AMD EPYC), summing to 5.2 min.", "r²SCAN single point with band energies, 2 runs (8 atoms, bands at 1 k-point): 5 s (54 k-points) and 6 s (32 k-points) on 4 vCPUs (AMD EPYC).", "HSE06 single point (8 atoms, 32 k-points): 6 s on 16 vCPUs (AMD EPYC).", "HSE06 single point, 3 runs (cell with vacuum): from 2.0 min (24 atoms, 9 k-points) to 11 min (56 atoms, 3 k-points) on 16 vCPUs (AMD EPYC), summing to 18 min.", "Together these used 16 vCPU-hours.", "These runs were for 5 cuts of its faces together."]}}